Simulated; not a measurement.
{"formula": "Ba3CdPtO6", "space_group": "R-3c", "property": "refractive index and optical absorption", "method": {"name": "r²SCAN by independent particles, moved to HSE06's gap, without excitons, local fields, phonons or spin–orbit coupling", "program": "dft", "known_error": "In our tests on 54 crystals with direct gaps over 1.2 eV, it missed the refractive index measured below the gap by 3% on average, while Abbe numbers were about a quarter too high, and absorption near the edge was often only half the measured."}, "notes": ["If p, d or f levels of Pt form a band edge, spin–orbit coupling mixes them, which can brighten a weak or forbidden transition, though not one that parity forbids.", "If this gap lies between the filled and the empty d levels of Pt, excitations within that shell can absorb light far below it.", "The onsets share the error of HSE06's gap. We have no test on such crystals, and in our tests on nine compounds of Pd, Pt or Ir without moments, none an oxide, fluoride or chloride, HSE06 missed the measured gap by 0.3 eV on average, either way.", "Coordinates of k are in the reciprocal axes of the conventional cell.", "The remaining notes are on the crystal's structure and ground state.", "In our tests on compounds of Rh, Ir, Pd, Pt or Au with oxygen or a halogen, the gap in r²SCAN was typically 30 to 50% narrower than HSE06's, which may itself be too wide.", "With spin–orbit coupling a gap in r²SCAN is usually too narrow, so it needn't be nearer the real one than the gap without."], "caution": "Some of these results are doubtful; see the notes after them.", "structure": {"cell": {"a": 10.142, "c": 11.948}, "sites": [["Ba", "18e", 0.3609, 0, 0.25], ["Cd", "6a", 0, 0, 0.25], ["Pt", "6b", 0, 0, 0], ["O", "36f", 0.0164, 0.1668, 0.3937]], "relaxed_in": "r²SCAN", "starting_structure": "a guess, made by putting other elements into another crystal's structure, and relaxing or resizing it with learned potentials"}, "values": {"refractive_index_at_long_wavelengths": 2.13, "electronic_permittivity": 4.54, "refractive_index_at_589_nm": 2.19, "refractive_index_at_589_nm_by_polarisation": {"across c": 2.15, "along c": 2.27}, "birefringence_at_long_wavelengths": 0.104, "birefringence_at_589_nm": 0.12, "abbe_number": 25, "onset_of_direct_absorption_at_1_per_μm_eV": 4.1, "onset_above_band_gap_eV": 0.32, "onset_of_direct_absorption_at_10_per_μm_eV": 5.11, "direct_absorption_at_589_nm_per_μm": 0, "efficiency_of_an_ideal_solar_cell_0.5_μm_thick_by_direct_absorption_percent": 0.0}, "ground_state": {"method": "r²SCAN", "program": "dft", "energy_above_hull_meV_per_atom": 0, "magnetic_order": "none"}, "notes_on_the_results": {"notes": ["Every transition is moved up by 1.13 eV, which makes the least direct gap 4.02 eV, as in HSE06. The band gap in HSE06 is 3.78 eV, and without phonons nothing is absorbed between the two.", "The transition across r²SCAN's least direct gap, at the zone-boundary point k = (0.5, 0.5, 0), is forbidden or nearly so: its Kane energy 2|p|²/m is under 0.01 eV. The first transition at that point whose mean Kane energy is 1 eV or more lies 1.28 eV higher.", "The polarisations' onsets lie close together: their spread, from where one reaches 1 per μm to where all do, is 0.02 eV.", "Up to 11 eV, the mean ε₂, smoothed by 0.1 eV, has peaks of 0.85 at 4.5 eV, 6.3 at 5.6 eV, 12 at 7.0 eV and 3.9 at 9.9 eV.", "Spin–orbit coupling, which is left out, narrows the least direct gap by 0.21 eV, and may move the onsets by as much."]}, "run_times": {"this_property": ["HSE06 single point with band energies (22 atoms, 32 k-points, bands at 1 k-point): 39 s on 16 vCPUs (Intel Xeon).", "r²SCAN single point with independent-particle optics (22 atoms, 54 k-points, 217 bands, k·p interpolation between the k-points): 1.8 min on 4 vCPUs (Intel Xeon).", "r²SCAN single point with independent-particle optics (22 atoms, 54 k-points, 1 k-point for the optics, 77 empty bands): 39 s on 4 vCPUs (Intel Xeon).", "Together these used 20 vCPU-minutes."]}}